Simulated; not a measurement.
{"formula": "Zr4RhIr2", "space_group": "R-3m", "property": "plasma frequency and Fermi velocity", "method": {"name": "r²SCAN", "program": "The DFT code and BoltzTraP2 26.3.1", "known_error": "In our tests on 28 metals, its plasma frequencies missed the measured ones by 13% in the median and were mostly too high, most of all in the magnets Fe and FeSn, at 1.7 and 2.6 times the measured."}, "notes": ["BoltzTraP2 interpolated the bands from 1030 irreducible k-points. The sums over the Fermi surface are at 300 K, without spin–orbit coupling. The plasma frequency is Drude's, unscreened. All electrons are taken to have one mean free path λ, which isn't calculated. Correlations that make electrons heavier are left out."], "values": {"plasma_frequency_eV": 4.57, "rms_fermi_velocity_1e5_m_per_s": 4.83, "resistivity_times_mean_free_path_1e-16_ohm_m2": 12.4, "lowest_plasma_frequency_eV": 4.47, "highest_plasma_frequency_eV": 4.77, "resistivity_times_mean_free_path_along_best_axis_1e-16_ohm_m2": 11.0, "resistivity_times_mean_free_path_along_worst_axis_1e-16_ohm_m2": 13.3}, "structure": {"cell": {"a": 4.6, "c": 22.415}, "sites": [["Zr", "6c", 0, 0, 0.1278], ["Zr", "6c", 0, 0, 0.3782], ["Rh", "3a", 0, 0, 0], ["Ir", "6c", 0, 0, 0.2512]], "relaxed_in": "r²SCAN", "starting_structure": "a calculated one from the Alexandria database"}, "ground_state": {"method": "r²SCAN", "program": "dft", "energy_above_hull_meV_per_atom": 70, "magnetic_order": "none"}, "notes_on_the_results": {"notes": ["The plasma frequency is 4.47 eV in the ab plane and 4.77 along c, with a root mean square of 4.57. On their own k-mesh, these sums have 0.67 states per eV and atom at the Fermi level.", "The resistivity times λ is 13.3 × 10⁻¹⁶ Ω m² in the ab plane and 11.0 along c, with a harmonic mean of 12.4."]}, "run_times": {"this_property": ["r²SCAN single point with band energies, 2 runs (7 atoms, 392 k-points): 21 s (bands at 58 k-points) and 30 s (bands at 144 k-points) on 4 vCPUs (Intel Xeon).", "r²SCAN single point with band energies, 5 runs (7 atoms, 392 k-points): from 10 s (bands at 320 k-points) to 24 s (bands at 1,030 k-points) on 16 vCPUs, summing to 82 s.", "BoltzTraP2, band interpolation and Boltzmann transport, 4 runs (7 atoms, 6 bands): from 4 s (58 irreducible k-points) to 11 s (1,030 irreducible k-points) on 4 vCPUs (AMD EPYC), summing to 26 s.", "Together these used 27 vCPU-minutes."]}}